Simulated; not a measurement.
{"formula": "Mn2WGe", "space_group": "I4/mmm", "property": "magnetic ordering temperature, exchange couplings and magnons", "method": {"name": "r²SCAN linear response, with a classical Monte Carlo", "program": "The DFT code and UppASD 6.0.2"}, "notes": ["These values belong to the calculated collinear order, which may well not be the real one, and another order would have others.", "The spins are turned slightly, with all the electrons free to relax, and the energy is mapped on E = −Σ J e·e over pairs of unit vectors, so a positive J favours parallel spins.", "The Curie–Weiss temperature is much rougher than an ordering temperature, and can have the wrong sign where couplings compete.", "A coupling's neighbours are the number of such pairs that an atom of its first site has, on average.", "The values leave out spin–orbit coupling.", "The remaining notes are on the crystal's structure and ground state.", "r²SCAN can give a metal moments that are too large, or that the real one lacks, and can choose the wrong order.", "r²SCAN's large moments on Mn made several metals' volumes over 5% too large in our tests."], "caution": "Some of these results are doubtful; see the notes after them.", "values": {"neel_temperature_K": 675, "mean_field_temperature_K": 869, "curie_weiss_temperature_K": 440, "model_keeps_the_order": true, "magnon_bandwidth_meV": 215, "fastest_magnon_speed_km_per_s": 29, "mean_spins_with_what_they_induce_μB": {"Mn": 2.79}, "chief_couplings": [{"pair": "Mn–Mn", "distance_Å": 2.64, "neighbours": 4, "spins": "opposed", "J_meV": -4.6}, {"pair": "Mn–Mn", "distance_Å": 3.74, "neighbours": 4, "spins": "parallel", "J_meV": 16.3}, {"pair": "Mn–Mn", "distance_Å": 4.06, "neighbours": 2, "spins": "parallel", "J_meV": -0.41}, {"pair": "Mn–Mn", "distance_Å": 4.84, "neighbours": 8, "spins": "opposed", "J_meV": -19.6}, {"pair": "Mn–Mn", "distance_Å": 5.28, "neighbours": 4, "spins": "parallel", "J_meV": 11.2}, {"pair": "Mn–Mn", "distance_Å": 5.52, "neighbours": 4, "spins": "parallel", "J_meV": 7.1}, {"pair": "Mn–Mn", "distance_Å": 5.52, "neighbours": 4, "spins": "parallel", "J_meV": 2.7}, {"pair": "Mn–Mn", "distance_Å": 7.17, "neighbours": 16, "spins": "opposed", "J_meV": 4.7}, {"pair": "Mn–Mn", "distance_Å": 8.5, "neighbours": 4, "spins": "parallel", "J_meV": 4.2}, {"pair": "Mn–Mn", "distance_Å": 8.5, "neighbours": 4, "spins": "parallel", "J_meV": 1.8}]}, "structure": {"cell": {"a": 3.736, "c": 8.122}, "sites": [["Mn", "4d", 0, 0.5, 0.25], ["W", "2a", 0, 0, 0], ["Ge", "2b", 0, 0, 0.5]], "relaxed_in": "r²SCAN", "starting_structure": "a calculated one from the Alexandria database"}, "ground_state": {"method": "r²SCAN", "program": "dft", "energy_above_hull_meV_per_atom": 238, "magnetic_order": "antiferromagnetic"}, "notes_on_the_results": {"notes": ["In this calculation it is a metal.", "All of one atom's couplings add up to: Mn +225 meV. In such a sum each counts as positive where it favours this order. The model fades them out between 12 and 24 Å, and each sum is of the faded ones, though the chief couplings are given whole. In the model, parallel spins lie 56 meV per spin above this order, with the structure held.", "In the model this order is stable against every small turn, so no spiral, canting or other order lies lower.", "Couplings that oppose this order cancel 51% of those that favour it. The Monte Carlo's figure is sensitive to errors in that share.", "The magnons are from linear spin-wave theory without anisotropy. The higher magnons would be broadened by the electrons' spin flips.", "The response is on a k-mesh of 1,014 points, with a smearing of 0.1 eV.", "A metal's distant couplings converge slowly. In our test on 142 metals of up to 16 atoms, by the force theorem, a k-mesh 1.5 times as fine, with the couplings faded out by 36 Å, changed the mean-field temperature by a median 1%. It changed those stiffnesses and magnon speeds that we would give as values by a median 3%, and one in ten by over 14%, and it reversed the order's stability against small turns in 9 of the metals.", "The remaining notes are on the crystal's structure and ground state.", "The crystal's relaxation began in space group Fm-3m with 4 atoms in the primitive cell, and didn't keep that symmetry."]}, "run_times": {"this_property": ["r²SCAN single point (8 atoms, 128 k-points, spin-polarised, light settings): 13 s on 4 vCPUs (Intel Xeon).", "r²SCAN single point with exchange couplings (8 atoms, 1,014 k-points, spin-polarised): 26 min on 8 vCPUs (Intel Xeon).", "UppASD, classical Heisenberg Monte Carlo temperature scan with the model's ground state and spin waves (4 spins and 4,044 couplings per cell, supercells of some thousands of spins): 9.0 min on 4 vCPUs (AMD EPYC).", "Together these used 4.1 vCPU-hours."]}}